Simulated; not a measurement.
{"formula": "Cs2Te2O5", "space_group": "Pbca", "property": "orbital make-up of the electronic states", "method": {"name": "r²SCAN, with Löwdin's projections of the states", "program": "our DFT code", "known_error": "In our tests on 61 crystals, our DFT code and VASP agreed within 0.05 eV on a centre and 1 point on a share nine times in ten, but another choice of orbitals often changes a share by 10 to 60% of itself, and typically moves a centre by 0.1 eV, or by 0.3 for an early metal's d and 0.7 for a metal's p."}, "notes": ["Our DFT code projects the states on free atoms' orbitals, made orthogonal by Löwdin's method, and our own script averages over energy, so counts and shares are approximate.", "A shell's centre is the mean energy of the middle 80% of its filled states, over all its element's atoms, and its marks are the means around their 10% and 90% points. Its count includes its share of the bonds, so a formally empty shell has one too.", "What a shell has below the lowest energy that is counted, as in the 2s bands of N, O and F, is left out, so its count can be short.", "Energies are from the valence-band top, and states are counted down to −12 eV, or −17 for Cs 5p and Te 5s. A shell may have gaps between its marks, so its centre is a mean and needn't be a level. Weight in a distant band can pull a mark far out, and the centre too.", "The shares of the highest filled and the lowest empty state are means over any states that are degenerate with them. Those within 0.3 eV can differ, since a flatter band nearby can outweigh that state.", "The rest of the states lies in shells that aren't named, such as most elements' outer s, or in no orbital, as between the atoms. Most metals' empty p shells aren't projected on, so their neighbours' counts and shares take in part of that weight.", "The empty d shell of Cs isn't projected on, so the other atoms' shares take in part of that weight.", "These states are calculated without spin–orbit coupling, which would split Cs 5p and Te 5p.", "The remaining notes are on the crystal's structure and ground state.", "The gap in r²SCAN is typically 20 to 30% too narrow, by our tests.", "With spin–orbit coupling a gap in r²SCAN is usually too narrow, so it needn't be nearer the real one than the gap without."], "caution": "The crystal's structure or ground state is in some doubt; see the notes after the results.", "values": {"filled_shells": {"Cs 5p": {"electrons_per_atom": 6.0, "centre_eV": -6.78, "lower_mark_eV": -7.1, "upper_mark_eV": -5.9}, "Te 5s": {"electrons_per_atom": 1.3, "centre_eV": -8.18, "lower_mark_eV": -10.6, "upper_mark_eV": -1.3}, "Te 5p": {"electrons_per_atom": 2.0, "centre_eV": -4.01, "lower_mark_eV": -7.1, "upper_mark_eV": -1.4}, "O 2p": {"electrons_per_atom": 5.1, "centre_eV": -2.24, "lower_mark_eV": -5.7, "upper_mark_eV": -0.9}}, "shares_within_0.3_eV_of_the_valence_band_top_percent": {"O 2p": 66, "Te 5p": 17, "Te 5s": 12, "the rest": 6}, "shares_within_0.3_eV_of_the_conduction_band_bottom_percent": {"Te 5p": 59, "O 2p": 19, "Te 5s": 2, "the rest": 21}, "shares_of_the_highest_filled_state_percent": {"O 2p": 61, "Te 5p": 21, "Te 5s": 13, "the rest": 6}, "shares_of_the_lowest_empty_state_percent": {"Te 5p": 59, "O 2p": 18, "Te 5s": 2, "the rest": 21}}, "structure": {"cell": {"a": 10.828, "b": 12.108, "c": 12.102}, "sites": [["Cs", "8c", 0.2153, 0.0044, 0.0047], ["Cs", "8c", 0.2485, 0.2473, 0.7528], ["Te", "8c", 0.0003, 0.2386, 0.4904], ["Te", "8c", 0.0041, 0.012, 0.2614], ["O", "8c", 0.0122, 0.6499, 0.6133], ["O", "8c", 0.0138, 0.6153, 0.3501], ["O", "8c", 0.0292, 0.611, 0.1109], ["O", "8c", 0.1685, 0.2289, 0.5063], ["O", "8c", 0.1727, 0.0016, 0.2713]], "relaxed_in": "r²SCAN", "starting_structure": "a calculated one from the Materials Project"}, "ground_state": {"method": "r²SCAN", "program": "our DFT code", "energy_above_hull_meV_per_atom": 0, "magnetic_order": "none"}, "notes_on_the_results": {"notes": ["The highest energy at which Cs 5p holds most of the states is −6.36 eV, and the next band begins 0.25 eV above that.", "The remaining notes are on the crystal's structure and ground state.", "The ground state's band edges weren't searched for again with spin–orbit coupling, so its gap with that may be too wide."]}, "run_times": {"this_property": ["Our DFT code, r²SCAN single point with density of states (72 atoms, 3×3×3 k-mesh, 5×5×5 k-mesh for the density of states): 15 min on 16 vCPUs (Intel Xeon)."]}}